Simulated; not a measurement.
{"formula": "Ga7AlP8", "space_group": "F-43m", "property": "point defect", "of": {"defect": "Al on Ga's site", "site": ["Ga", "24g", 0.0001, 0.25, 0.25]}, "method": {"name": "HSE06 supercell at one k-point, with the atoms held where r²SCAN left them after a search in PBEsol, and corrected for its size", "program": "VASP 6.6.1, with our DFT code for the band gap and the permittivities, and pydefect 0.10.1 for the correction", "known_error": "This sort of defect wasn't checked systematically, but donors' levels deeper than 0.1 eV were 0.3 eV from measured ones on average, and anion vacancies' 0.5 eV."}, "notes": ["VASP then ran HSE06 on one of the defect's structures and on the perfect cell, with the atoms held. Those are the states that were stable in r²SCAN or might become so, and the hybrid hasn't tested any other charge. The valence-band top is the perfect cell's highest level, moved by r²SCAN's step from its k-point to the true top, and the gap of 2.3 eV is HSE06's by our DFT code.", "An electron that might trap itself beside it wasn't sought. Only the nearest neighbours are listed, so longer bonds may be left out.", "The remaining notes are on the crystal's structure and ground state.", "The gap in r²SCAN is typically 20 to 30% too narrow, by our tests."], "values": {"host_band_gap_eV": 2.27, "stable_charges": [0], "transition_levels": []}, "structure": {"cell": {"a": 10.912}, "sites": [["Ga", "4a", 0, 0, 0], ["Ga", "24g", 0.0001, 0.25, 0.25], ["Al", "4b", 0.5, 0.5, 0.5], ["P", "16e", 0.375, 0.375, 0.375], ["P", "16e", 0.875, 0.875, 0.875]], "relaxed_in": "r²SCAN", "starting_structure": "an ordered model of a disordered alloy, made by putting other elements into a structure from the Materials Project or the Crystallography Open Database and relaxing it with the learned potential PET-OMat"}, "ground_state": {"method": "r²SCAN", "program": "our DFT code", "energy_above_hull_meV_per_atom": 2, "magnetic_order": "none"}, "notes_on_the_results": {"notes": ["Charges from +2 to −2 were calculated, in a supercell of 64 atoms whose images lie 10.9 Å apart. There, at one mean-value k-point, away from Γ, VASP relaxed 14 defect structures with PBEsol, and then, with r²SCAN, the best at each charge that the defect held. A relaxation stops, often at its first step in the second functional, once it is predicted to gain under 4 meV more in the first or 8 meV in the second, and that gain is counted. One that runs out of steps may have up to 50 meV left. The size correction (after Kumagai and Oba) uses a static permittivity of 11.2. Of two sites it is on the one that is lowest at a charge of 0, by 0.01 eV in PBEsol. Its other charges were started only there, and on another site its levels may differ.", "The defect is neutral at every Fermi level, with no level found in the gap. No positive state was found to be stable in the gap. No negative state was found to be stable in the gap.", "Counting from the valence-band top, the study from r²SCAN's energies, in the same gap, has no level in the gap.", "At a charge of 0, it has 4 P at 2.36 Å, where Ga had 4 P at 2.36 Å."]}, "run_times": {"this_property": ["Our DFT code, r²SCAN single point (16 atoms, 3×3×3 k-mesh): 6 s on 4 vCPUs (AMD EPYC).", "Our DFT code, HSE06 single point with band energies (16 atoms, 3×3×3 k-mesh, bands at 2 k-points): 29 s on 16 vCPUs (AMD EPYC).", "Our DFT code, r²SCAN single point with band energies (16 atoms, 4×4×4 k-mesh, bands at 4 k-points): 12 s on 4 vCPUs (AMD EPYC).", "Our DFT code, r²SCAN DFPT Γ-point phonons, permittivity and Born charges with their ground state (16 atoms, 4×4×4 k-mesh, 4×4×4 k-mesh for the density and further k-points of its own for the field's response): 49 s on 16 vCPUs (AMD EPYC).", "pydefect, finite-size charge corrections, 13 runs: 2 s each on 4 vCPUs, summing to 26 s.", "Its runs, timed or not, include those on the perfect crystal, and the semilocal search for the defect's structures."]}}